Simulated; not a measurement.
{"formula": "YPdBi", "space_group": "P6_3mc", "property": "band gap", "method": {"name": "HSE06, without phonons or spin–orbit coupling, but for the values that name the coupling", "program": "dft", "known_error": "In our tests HSE06 closed several narrow gaps, of up to 0.3 eV, and an optical one of 0.75 eV. A zero can also be false where the real crystal has a lower symmetry."}, "values": {"band_gap_eV": 0.0, "band_gap_with_spin_orbit_eV": 0.0}, "measured": ["Measured on YPdBi (F-43m): band gap 0.1 eV (4.6 K, scanning tunnelling spectroscopy)."], "structure": {"cell": {"a": 4.666, "c": 7.624}, "sites": [["Y", "2a", 0, 0, 0], ["Pd", "2b", "1/3", "2/3", 0.1518], ["Bi", "2b", "1/3", "2/3", 0.7697]], "relaxed_in": "r²SCAN", "starting_structure": "a calculated one from the Alexandria database"}, "ground_state": {"method": "r²SCAN", "program": "dft", "energy_above_hull_meV_per_atom": 91, "band_gap_eV": 0.0, "band_gap_with_spin_orbit_eV": 0.0, "magnetic_order": "none"}, "notes_on_the_results": {"notes": ["The valence and conduction bands overlap, by at least 0.61 eV.", "When HSE06 is made self-consistent with spin–orbit coupling, any gap is still under 0.05 eV.", "The remaining notes are on the crystal's structure and ground state.", "The crystal lies 91 meV per atom above another structure of this formula, one from the Materials Project in space group F-43m.", "Spin–orbit coupling takes the ground state's density of states at the Fermi level from 0.08 to 0.06 per eV per atom."]}, "run_times": {"this_property": ["HSE06 single point with band energies (6 atoms, 144 k-points, bands at 5 k-points): 30 s on 16 vCPUs (Intel Xeon).", "HSE06+SOC single point with band energies (6 atoms, 144 k-points, bands at 1 k-point): 2.6 min on 16 vCPUs (Intel Xeon).", "Together these used 49 vCPU-minutes."]}}